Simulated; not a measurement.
{"step": "Al(CH3)2Cl* → Al(CH3)Cl* + CH3*", "covered_by": "(Cp)*, 5 in the cell, or 3.1 a nm²", "abbreviations": {"Cp": "cyclopentadienyl, C5H5"}, "face": "RuAl(100)", "about": "Part of a network of reactions for the thermal atomic layer deposition of RuAl on itself. The slab was cut from the crystal at rev-vdW-DF2's lattice (a = 2.993 Å), and is 8.8 Å thick, with its lowest 57% of atoms held and Al outermost. In rev-vdW-DF2 it had the lowest surface energy of 8 endings of 5 low-index faces that aren't polar, each in its smallest cell, at chemical potentials midway between those of the film's equilibria with its two neighbouring solids. In rev-vdW-DF2's tests of this slab with Cl, CO and an adatom, a finer k-mesh than the energies' moved an energy of adsorption by up to 0.02 eV (0.9%), a wider cell (where the site was the same) by 0.02 eV (0.9%), and more held layers by 0.02 eV (1.2%), where the percentages are of those energies' mean size.", "method": "Plane-wave PAW DFT in our DFT code. rev-vdW-DF2 made the structures and vibrations, from starts that learned potentials proposed, and r²SCAN+rVV10, optB88-vdW and RPBE are single points on those structures. optB88-vdW is close kin to rev-vdW-DF2, so their agreement shows little. RPBE has no dispersion, so it binds large fragments too weakly, to the slab and to each other. A star marks what is adsorbed. Energies are electronic, with no zero-point energy unless they say so. PET-MAD ran with D3 dispersion. The slab is Al72Ru54, with its lowest 72 atoms held, in a cell of 1.61 nm² by 27.5 Å, with a dipole correction. Its k-mesh is 2×2 shifted for structures and 3×3 for energies, which are extrapolated from a Gaussian smearing of 0.2 eV. Each energy had a search for lower electronic states. rev-vdW-DF2's also tested for a magnet, and the other methods have spin only where it found one. In a bond or a structure the slab's atoms are marked (s) and the layer's (l), and z is from the slab's highest atom under the layer alone. Atoms count as bonded within 1.22 times the sum of their covalent radii plus 0.1 Å, and hollows of different stacking aren't told apart. Wavenumbers are with the slab held still, so by the reduced mass the stretch of a bond to one of its atoms is too low, by up to about half where that atom is much the lighter. The layer is held still too, so the stretch of a heavy atom's bond to one of its light atoms can be several times too low. The layer's copies are spectators, and whatever the equation names is added to them. Every structure has that same count, which stay whole on the slab but are arranged anew, and its energy is taken against the layer alone, as its own search arranged it, which needn't be the lowest way. What is added can squeeze the spectators into the rest of a small cell, which can cost more than on a wide face at this coverage. Only a metal atom that is added, bare or in a complex, may bond to spectators, and not if one of its ligands is their like. Any other bond to one counts as another species, and so as another step. Whether such a layer would form, or last at a process's temperature, isn't tested here. Each reactant and product is at its lowest found, in a cell of its own with the whole layer. But Al(CH3)2Cl* was sought by landing the free molecule, so a lower form may lie behind a barrier. A path may pass through such a form, and the values still count from the given one.", "the_layer_alone_in_rev-vdW-DF2": {"copies_by_their_bonds": {"C to 1 Al": 3, "C to 1 Al (×2)": 2}}, "search": "The learned potential PET-MAD began 18 scans and 40 guesses with the bonds half made, tried tops in 96 further arrangements of the spectators, and refined the lowest. DFT tried 1 of its lowest paths, and a lower one may exist. Moves between sites, of the spectators too, are taken to be faster than the step.", "known_errors": ["Against 15 barriers of small molecules on Ru, Rh, Ir and NiAl, derived from measurements (three are those of functionals that match molecular beams, one of them RPBE), the mean absolute error was 0.41 eV (46% of the mean size) in rev-vdW-DF2, 0.50 (55%) in r²SCAN+rVV10, 0.35 (39%) in optB88-vdW and 0.16 (18%) in RPBE. On average rev-vdW-DF2 put the 7 from the gas 0.56 eV (77%) too low, the 5 splittings on the surface 0.29 eV (31%) too low and the 3 recombinations 0.28 eV (22%) too high. In rev-vdW-DF2, 29 differences between them of over 0.2 eV (0.87 on average) were 58% off, and 86% had the right sign. So rev-vdW-DF2 missed our pass mark (0.2 eV and 25%, with differences under 50% off and 85% right in sign). RPBE met it. Trends between faces are barely tested. No measured case had a halogen, a precursor or a large ligand, or was on Mo or a silicide.", "In all 26 whole reactions that were checked against tabulated enthalpies (of metal halides, carbonyls and RuO₄), all four methods put the way from the gaseous precursor to the film too far uphill, by a mean 1.6 to 1.9 eV a molecule (47% to 57% of the mean size). Their spread doesn't show this error, and how it's shared among the steps is unknown.", "That check is of clean faces. Among spectators only two values were checked, water's binding among O on Ru and CO's barrier to burning among O on Rh (with 0.44 of a layer, against the measured 0.5), and the mean absolute error was 0.18 eV (20% of the mean size) in rev-vdW-DF2, 0.33 (37%) in r²SCAN+rVV10, 0.18 (21%) in optB88-vdW and 0.27 (30%) in RPBE. These are too few for a pass.", "A lower arrangement may exist. A fragment that is no step's reactant has seldom had such a start.", "Of 161 random states and tops on covered faces, a search twice as long from another seed found one lower by over 0.1 eV for 29 (18%), by 1.12 eV at most, and only a higher one for 25. It found one for 1 of the 2 that had none.", "In 14 random cases with no spin in the narrower cells, VASP's r²SCAN+rVV10 gave the saddles' heights over their two ends within 0.008 eV of this program's on average (1.0% of their mean size), and 0.04 eV at worst."], "outcome": "The top is a saddle that was converged on DFT's forces, with a negative curvature along its mode. DFT relaxations from its two sides gave the structures before and after it. Those could stop at 0.05 eV/Å, so either may be a shelf and no true minimum.", "top_above_the_reactants_eV": {"covered": {"rev-vdW-DF2": 1.24, "r²SCAN+rVV10": 1.57, "optB88-vdW": 1.14, "RPBE": 1.65, "range": "0.51 eV, 36% of their mean size (0.43 eV without RPBE)"}, "clean": {"rev-vdW-DF2": 0.88, "r²SCAN+rVV10": 1.2, "optB88-vdW": 0.81, "RPBE": 0.79}}, "top_above_the_free_molecule_eV": {"covered": {"rev-vdW-DF2": 0.37, "r²SCAN+rVV10": 0.57, "optB88-vdW": 0.15, "RPBE": 1.54, "range": "1.39 eV, 211% of their mean size (0.42 eV without RPBE)", "signs": "agree"}, "clean": {"rev-vdW-DF2": -0.9, "r²SCAN+rVV10": -0.75, "optB88-vdW": -0.98, "RPBE": -0.1}}, "rise_of_the_top_from_the_clean_face_eV": {"rev-vdW-DF2": 1.27, "r²SCAN+rVV10": 1.32, "optB88-vdW": 1.14, "RPBE": 1.63, "range": "0.49 eV, 37% of their mean size (0.18 eV without RPBE)", "signs": "agree"}, "rates": {"about": "By transition-state theory, at kT/h over the highest in free energy of the top and the two sides, with no tunnelling, diffusion or count of equivalent paths. Where two fragments meet, a constant is per site, and is to be multiplied by both coverages. The adsorbate's atoms vibrate harmonically on a rigid slab, with imaginary modes and those under 50 cm⁻¹ raised to that, which understates the entropy of what is loosely bound. They leave out the layer's own vibrations and the entropy of its arrangements. The products apart have no energy here, so no rise to them is counted.", "°C": [200, 300, 400], "forward": {"rev-vdW-DF2_zero_point_change_to_the_top_eV": -0.01, "rev-vdW-DF2_prefactor_over_the_top_at_300_°C_per_s": "2.2e+11", "log10_rate_constant_per_s": {"rev-vdW-DF2": [-1.7, 0.6, 2.2], "r²SCAN+rVV10": [-5.2, -2.4, -0.3], "optB88-vdW": [-0.7, 1.4, 2.9], "RPBE": [-6.1, -3.0, -0.9], "range": [5.4, 4.4, 3.8], "range_without_RPBE": [4.5, 3.8, 3.2]}}, "from_the_gas": {"about": "Of an ideal gas that is trapped at every collision, and then either leaves or takes this step, on 15 sites a nm². It assumes a free way to where the path begins, which may be a ready hole in the layer, so the real chance may be orders of magnitude lower.", "collisions_per_site_and_s_at_10_Pa": [8400.0, 7600.0, 7000.0], "log10_chance_per_collision_if_the_way_in_is_free": {"rev-vdW-DF2": [-10.4, -9.6, -9.0], "r²SCAN+rVV10": [-12.6, -11.4, -10.5], "optB88-vdW": [-8.2, -7.7, -7.4], "RPBE": [-22.9, -19.9, -17.7], "range": [14.7, 12.2, 10.3], "range_without_RPBE": [4.4, 3.7, 3.1]}}}, "in_rev-vdW-DF2": {"apart": {"Al(CH3)2Cl*": "it lies clear of the slab; Al to a spectator's C", "CH3*": "C to 1 Al"}, "along_the_path": {"before": {"eV_against_the_top_on_the_structures_mesh": -0.22, "parting_Al1–C2_Å": 2.13, "bonded": "Al to 2 Al; C to 1 Al; Cl to 1 Al"}, "top": {"eV_against_the_top_on_the_structures_mesh": 0.0, "parting_Al1–C2_Å": 2.83, "bonded": "Al to 1 Al; C to 1 Al; Cl to 1 Al"}, "after": {"eV_against_the_top_on_the_structures_mesh": -0.15, "parting_Al1–C2_Å": 3.42, "bonded": "Al to 1 Al; C to 1 Al; Cl to 1 Al; Al to a spectator's C"}}, "at_the_top": {"bonds_to_the_slab_Å": {"Al1–Al(s)": [2.6], "C2–Al(s)": [2.01], "Cl10–Al(s)": [2.42]}, "own_bonds_Å": {"Al1–C6": 1.97, "Al1–Cl10": 2.36}, "bader_charge_e": -1.3, "bader_charges_e": {"Al1": 1.07, "C2": -0.71, "C6": -0.72, "Cl10": -0.89}, "work_function_eV": {"the_layer_alone": 4.07, "with_it": 4.43}, "wavenumbers_cm-1": "15 59 84 103 126 134 172 178 210 226 289 312 454 540 600 619 647 659 1169 1186 1366 1393 1398 1415 2843 2933 2958 3007 3011 3014", "to_the_nearest_spectators_Å": ["H3–H(l) 2.18", "Al1–H(l) 2.40", "H3–C(l) 2.41"], "structure_Å": "Al1 0.00 0.00 2.41; C2 -1.61 -2.29 2.01; H3 -2.53 -2.86 2.25; H4 -0.82 -2.75 2.62; H5 -1.86 -1.30 2.44; C6 0.26 -0.36 4.33; H7 0.50 -1.42 4.51; H8 -0.65 -0.12 4.91; H9 1.09 0.25 4.71; Cl10 -1.70 1.63 2.24; Al(s) 0.59 -0.30 -0.10; Al(s) -1.47 -2.37 0.00; Al(s) -1.48 1.82 -0.16; H(l) -2.91 -4.98 2.58; H(l) 2.26 0.44 1.71; C(l) -4.42 -2.71 3.74"}}, "notes": ["Al(CH3)2Cl* is bound differently on the clean face (Al to 4 Al and 1 Ru; C to 1 Al; Cl to 1 Al), so the two faces' values are of unlike states.", "Some of the clean face's values are from a cell of another width."], "doubts": ["The barrier to getting through the layer from the gas has no estimate here, and may be what limits this step.", "Some of these results are doubtful; see the notes after them."], "notes_on_the_results": {"doubts": ["On a rigid slab the saddle has no imaginary mode, so its lowest one is left out of the rates."]}, "run_times": ["a search for a fragment's layers with the learned potential PET-MAD (226 atoms): 6,252 s on 16 vCPUs (AMD EPYC).", "anneals by molecular dynamics, and relaxations with a learned potential, and not DFT (176 atoms): 105 s on one shared H100.", "relaxations with a learned potential, and not DFT (176 atoms): 4 s on one shared H100.", "rev-vdW-DF2 relaxation of a slab in our DFT code, 4 runs (176 atoms): 517 to 1,023 s each on 16 vCPUs (AMD EPYC).", "rev-vdW-DF2 single point on a slab in our DFT code, with a search for lower electronic states, 3 runs (176 to 186 atoms): 47 to 567 s each on 16 vCPUs (AMD EPYC).", "a search for a fragment's poses with the learned potential PET-MAD (136 atoms): 870 s on 16 vCPUs (AMD EPYC).", "a search for a step's saddles with the learned potential PET-MAD, 2 runs (136 to 186 atoms): 2,246 to 5,148 s each on 16 vCPUs (AMD EPYC, Intel Xeon).", "a search for a fragment's poses among spectators with the learned potential PET-MAD (186 atoms): 2,119 s on 16 vCPUs (AMD EPYC).", "rev-vdW-DF2 search for a saddle and its ends in our DFT code, with the learned potential PET-MAD choosing the steps (186 atoms): 1,236 s on 16 vCPUs (AMD EPYC).", "r²SCAN+rVV10 single point on a slab in our DFT code, with a search for lower electronic states, 2 runs (176 to 186 atoms): 222 to 374 s each on 16 vCPUs (AMD EPYC).", "optB88-vdW single point on a slab in our DFT code, with a search for lower electronic states, 2 runs (176 to 186 atoms): 88 to 126 s each on 16 vCPUs (AMD EPYC).", "RPBE single point on a slab in our DFT code, with a search for lower electronic states, 2 runs (176 to 186 atoms): 84 to 107 s each on 16 vCPUs (AMD EPYC, Intel Xeon).", "rev-vdW-DF2 force constants of an adsorbate by finite differences in our DFT code, 2 runs (186 atoms): 880 to 892 s each on 16 vCPUs (AMD EPYC, Intel Xeon)."]}